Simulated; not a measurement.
{"formula": "La4NiCu3", "space_group": "Pm", "property": "optical response and colour of a metal", "method": {"name": "r²SCAN", "program": "dft", "known_error": "In our tests on 21 metals, its reflectance near 633 nm missed the measured one by 4 percentage points in the median, but by 19 to 28 in copper, TiN and AuAl₂, and in an earlier test by 38 in VN."}, "notes": ["The spectrum is that of independent particles, without local fields or spin–orbit coupling. The free electrons' damping isn't calculated, but taken as 0.1 eV. The transitions between bands are smeared by 0.1 eV, and their lifetimes, which would smooth peaks and dips, are left out.", "A reflectance is a flat surface's at normal incidence, and the colour is that of its mirror reflection in daylight. They and ε are means over polarisations. The film is free-standing and has that mean ε, and the sunlight is AM1.5G. The sphere is far smaller than the wavelength, and a value for a range is a mean over photon energy.", "r²SCAN puts the filled d bands of Cu too high, so any transitions from them begin too low, in a true metal by some tenths of an eV. r²SCAN misplaces the f levels of La, so the transitions from or to them are unreliable.", "The lowest plasmon is taken as the first energy at which ε₁ rises through zero with an ε₂ under 2, or under 5 if that zero is sharp. The strongest peak of energy loss can lie far higher. Over 8 eV ε₁ often grazes zero, so the plasmon can be many eV wide, and another zero could have counted. Its energy hasn't been tested against measurement."], "structure": {"cell": {"a": 5.608, "b": 4.573, "c": 7.531, "beta": 90.38}, "sites": [["La", "1a", 0, 0, 0], ["La", "1a", 0.2995, 0, 0.4857], ["La", "1b", 0.502, 0.5, 0.8588], ["La", "1b", 0.7839, 0.5, 0.3474], ["Ni", "1a", 0.4986, 0, 0.136], ["Cu", "1a", 0.8018, 0, 0.636], ["Cu", "1b", 0.2868, 0.5, 0.2067], ["Cu", "1b", 0.9997, 0.5, 0.7076]], "relaxed_in": "r²SCAN", "starting_structure": "a guess, made by putting other elements into another crystal's structure, and relaxing or resizing it with learned potentials"}, "values": {"unscreened_plasma_energy_of_free_electrons_eV": 3.01, "least_unscreened_plasma_energy_over_polarisations_eV": 2.85, "polarisation_of_plasmon_and_onset": "in the direction in which the crystal conducts best", "lowest_plasmon_eV": 11.4, "interband_onset_eV": null, "reflectance_percent": {"450 nm": 52, "550 nm": 58, "633 nm": 62, "650 nm": 63}, "permittivity_at_633_nm": {"ε1": -8.1, "ε2": 18}, "interband_ε2": {"0.5 eV": 49, "0.75 eV": 52, "1 eV": 50, "1.25 eV": 41, "1.5 eV": 31, "2 eV": 17, "3 eV": 10, "5 eV": 5.3}, "plasmonic_quality_−ε1/ε2_at_633_nm": 0.45, "colour_CIELAB": {"L*": 81, "a*": 0, "b*": 5, "C*": 5}, "sunlight_absorbed_by_an_opaque_piece_percent": 38, "daylight_through_a_10_nm_film_percent": 27, "width_of_hyperbolic_range_eV": 0.0, "absorption_of_a_small_sphere_in_water_um2_per_um3": {"400 to 700 nm": 20, "700 to 1350 nm": 4.3}, "mean_interband_ε2_from_800_to_2500_nm": 45}, "ground_state": {"method": "r²SCAN", "program": "dft", "energy_above_hull_meV_per_atom": 8, "magnetic_order": "none"}, "notes_on_the_results": {"notes": ["The free electrons' plasma energy is 3.01 eV (3.2 along b, 2.9 at 13° from c and 2.8 at 12° from a). The plasmon is given for light polarised in the direction in which the crystal conducts best. That polarisation's ε₁ first rises through zero at 3.51 eV, but with an ε₂ of 7.4 that is too damped to count as a plasmon. The lowest zero that is sharp, or has little loss, is the plasmon at 11.40 eV.", "Up to 8 eV, the mean ε₂ of the transitions between bands has a local peak of 3.0 at 7.2 eV. For light polarised in the direction in which the crystal conducts best, the ε₂ of the transitions between bands is already over 1 at 0.3 eV, the lowest energy that is looked at, so no onset is given. A clear window, in which it stays under 1 just above the plasmon, is looked for only where the plasmon lies under 5 eV.", "At 633 nm, depending on the polarisation, the reflectance runs from 57 to 66%, a contrast of 8 points by the unrounded values.", "The absorption of a small sphere of it in water has no strong, clear peak between 0.5 and 5 eV, but rises to 102 μm² per μm³ by 5 eV. The sphere's plasmon needs ε₁ near −3.5 and a small ε₂.", "From 0.42 eV to 1.13 eV, ε₁ is negative for one polarisation and positive for another, and that is the widest of several such stretches. But to count as hyperbolic it has to be larger in size than ε₂ in both, and no such range is 0.05 eV wide. Within that stretch it comes nearest at 0.53 eV, where ε is −22 + 56i along b and 20 + 52i along a."]}, "run_times": {"this_property": ["r²SCAN single point with independent-particle optics (8 atoms, 320 k-points, 160-point k-mesh for the optics, 169 bands, k·p interpolation between the k-points): 4.0 min on 4 vCPUs (AMD EPYC)."]}}